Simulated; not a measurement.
{"formula": "Ca2MgTeO6", "space_group": "P2_1/c", "property": "orbital make-up of the electronic states", "method": {"name": "r²SCAN, with Löwdin's projections of the states", "program": "our DFT code", "known_error": "In our tests on 61 crystals, our DFT code and VASP agreed within 0.05 eV on a centre and 1 point on a share nine times in ten, but another choice of orbitals often changes a share by 10 to 60% of itself, and typically moves a centre by 0.1 eV, or by 0.3 for an early metal's d and 0.7 for a metal's p."}, "notes": ["Our DFT code projects the states on free atoms' orbitals, made orthogonal by Löwdin's method, and our own script averages over energy, so counts and shares are approximate.", "A shell's centre is the mean energy of the middle 80% of its filled states, over all its element's atoms, and its marks are the means around their 10% and 90% points. Its count includes its share of the bonds, so a formally empty shell has one too.", "What a shell has below the lowest energy that is counted, as in the 2s bands of N, O and F, is left out, so its count can be short.", "Energies are from the valence-band top, and states are counted down to −12 eV, or −17 for Te 5s. A shell may have gaps between its marks, so its centre is a mean and needn't be a level. Weight in a distant band can pull a mark far out, and the centre too.", "The shares of the highest filled and the lowest empty state are means over any states that are degenerate with them. Those within 0.3 eV can differ, since a flatter band nearby can outweigh that state.", "The rest of the states lies in shells that aren't named, such as most elements' outer s, or in no orbital, as between the atoms. At the lowest empty state it is so large that the named shells are a poor description. Most metals' empty p shells aren't projected on, so their neighbours' counts and shares take in part of that weight.", "The empty d shell of Ca is projected on for the shares, and not for the counts.", "The d shell of Ca is wide enough to take in part of the neighbours' states, so its weight in the filled states can be too high.", "These states are calculated without spin–orbit coupling, which would split Te 5p.", "The remaining notes are on the crystal's structure and ground state.", "The gap in r²SCAN is typically 20 to 30% too narrow, by our tests."], "values": {"filled_shells": {"Te 5s": {"electrons_per_atom": 0.6, "centre_eV": -8.77, "lower_mark_eV": -9.1, "upper_mark_eV": -8.6}, "Te 5p": {"electrons_per_atom": 1.2, "centre_eV": -4.89, "lower_mark_eV": -5.4, "upper_mark_eV": -4.0}, "O 2p": {"electrons_per_atom": 5.2, "centre_eV": -1.79, "lower_mark_eV": -4.8, "upper_mark_eV": -0.3}}, "shares_within_0.3_eV_of_the_valence_band_top_percent": {"O 2p": 96, "Ca 3d": 3, "the rest": 2}, "shares_within_0.3_eV_of_the_conduction_band_bottom_percent": {"O 2p": 35, "Te 5s": 26, "Ca 3d": 1, "the rest": 38}, "shares_of_the_highest_filled_state_percent": {"O 2p": 97, "Ca 3d": 2, "the rest": 1}, "shares_of_the_lowest_empty_state_percent": {"O 2p": 31, "Te 5s": 24, "the rest": 44}}, "structure": {"cell": {"a": 5.431, "b": 5.558, "c": 9.436, "beta": 124.98}, "sites": [["Ca", "4e", 0.2371, 0.0487, 0.7487], ["Mg", "2a", 0, 0, 0], ["Te", "2d", 0.5, 0, 0.5], ["O", "4e", 0.171, 0.1962, 0.4562], ["O", "4e", 0.259, 0.7169, 0.4514], ["O", "4e", 0.3485, 0.0285, 0.26]], "relaxed_in": "r²SCAN", "starting_structure": "a calculated one from the Alexandria database"}, "ground_state": {"method": "r²SCAN", "program": "our DFT code", "energy_above_hull_meV_per_atom": 0, "magnetic_order": "none"}, "run_times": {"this_property": ["Our DFT code, r²SCAN single point with density of states, 2 runs (20 atoms, 100 k-points, 700-point k-mesh for the density of states): 32 to 80 s each on 16 vCPUs.", "Of these, the runs added for the analysis of the shells (methods run: r²SCAN) used 8.5 vCPU-minutes.", "Of these, the runs added for the analysis of the band edges (methods run: r²SCAN) used 21 vCPU-minutes.", "A calculation may also rest on runs that weren't added for it."]}}